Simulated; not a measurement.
{"step": "Ta(N(CH3)2)4N* → Ta(N(CH3)2)4* + N*", "face": "ε-TaN(10-11)", "about": "Part of a network of reactions for the thermal atomic layer deposition of TaN on itself. The slab was cut from the crystal at rev-vdW-DF2's lattice (a = 5.210, c = 2.913 Å), and is 9.2 Å thick, with its lowest 58% of atoms held and N outermost. In rev-vdW-DF2 it had the lowest surface energy of 12 endings with the film's own formula, of 4 low-index faces that aren't polar, each in its smallest cell. In rev-vdW-DF2's tests of this slab with Cl, CO and an adatom, a finer k-mesh than the energies' moved an energy of adsorption by up to 0.02 eV (0.7%), a wider cell (where the site was the same) by 0.006 eV (0.3%), and more held layers by 0.03 eV (1.1%), where the percentages are of those energies' mean size. Vibrations are taken on a rigid slab, so by the reduced mass the stretch of a bond to one of its N, other than H's, can be a quarter or more too low. The film is taken to be this form of the crystal, though it may grow in another, or be amorphous.", "method": "Plane-wave PAW DFT in our DFT code. rev-vdW-DF2 made the structures and vibrations, from starts that learned potentials proposed, and r²SCAN+rVV10, optB88-vdW and RPBE are single points on those structures. optB88-vdW is close kin to rev-vdW-DF2, so their agreement shows little, and RPBE has no dispersion, so it binds large fragments too weakly. A star marks what is adsorbed. Each fragment is alone in its cell on a clean face, where a film that grows is crowded and rough. Energies are electronic, with no zero-point energy unless they say so. The slab is Ta84N84, with its lowest 98 atoms held, in a cell of 1.96 nm² by 27.5 Å, with a dipole correction. Its k-mesh is 2×2 shifted for structures and 2×2 shifted for energies, which are extrapolated from a Gaussian smearing of 0.2 eV. Each energy had a search for lower electronic states. rev-vdW-DF2's also tested for a magnet, and the other methods have spin only where it found one. Wavenumbers are with the slab held still, so by the reduced mass the stretch of a bond to one of its atoms is too low, by up to about half where that atom is much the lighter. Reactants and products are each at their lowest found, and apart, from runs that aren't among those timed here. Atoms count as bonded within 1.22 times the sum of their covalent radii plus 0.1 Å, and hollows of different stacking aren't told apart.", "search": "The learned potential PET-MAD began 18 scans and 40 guesses with the bonds half made, and refined the lowest, which it also tried at 24 other places. Another learned potential climbed from 32 copies of the lowest tops. DFT tried 2 of the lowest paths, and a lower one may exist. Moves between sites and conformers are taken to be faster than the step. One calculator jumped between all these structures, which is the likely cause of any warning on its trajectory's energy.", "known_errors": ["Against 15 barriers of small molecules on Ru, Rh, Ir and NiAl, derived from measurements (three are those of functionals that match molecular beams, one of them RPBE), the mean absolute error was 0.41 eV (46% of the mean size) in rev-vdW-DF2, 0.50 (55%) in r²SCAN+rVV10, 0.35 (39%) in optB88-vdW and 0.16 (18%) in RPBE. On average rev-vdW-DF2 put the 7 from the gas 0.56 eV (77%) too low, the 5 splittings on the surface 0.29 eV (31%) too low and the 3 recombinations 0.28 eV (22%) too high. In rev-vdW-DF2, 29 differences between them of over 0.2 eV (0.87 on average) were 58% off, and 86% had the right sign. So rev-vdW-DF2 missed our pass mark (0.2 eV and 25%, with differences under 50% off and 85% right in sign). RPBE met it. Trends between faces are barely tested. No measured case had a halogen, a precursor or a large ligand, or was on Mo or a silicide.", "In all 26 whole reactions that were checked against tabulated enthalpies (of metal halides, carbonyls and RuO₄), all four methods put the way from the gaseous precursor to the film too far uphill, by a mean 1.6 to 1.9 eV a molecule (47% to 57% of the mean size). Their spread doesn't show this error, and how it's shared among the steps is unknown.", "A random 162 steps were searched again on PET-MAD alone, about three times as hard and from another seed. In rev-vdW-DF2 its top was over 0.1 eV lower (about 14% of a typical barrier) in 24, and that much higher in 11. Only 10 of the lower ones were converged saddles that lead to the products, and those were at most 0.5 eV lower.", "As a test of the program alone, VASP made r²SCAN+rVV10 single points on the same structures for 1099 steps of smaller fragments without spin. Its barriers differed from our DFT code's by a mean 0.004 eV (0.6% of their mean size), and by at most 0.03."], "outcome": "The top is a saddle that was converged on DFT's forces, with a negative curvature along its mode. DFT relaxations from its two sides gave the structures before and after it. Those could stop at 0.05 eV/Å, so either may be a shelf and no true minimum.", "top_above_the_reactants_eV": {"rev-vdW-DF2": 1.42, "r²SCAN+rVV10": 1.52, "optB88-vdW": 1.37, "RPBE": 1.23, "range": "0.29 eV, 21% of their mean size (0.15 eV without RPBE)"}, "reaction_energy_eV": {"rev-vdW-DF2": 0.51, "r²SCAN+rVV10": 0.61, "optB88-vdW": 0.41, "RPBE": 0.26, "range": "0.35 eV, 78% of their mean size (0.20 eV without RPBE)", "signs": "agree"}, "rates": {"about": "By transition-state theory, at kT/h over the highest in free energy of the top and the two sides, with no tunnelling, diffusion or count of equivalent paths. Where two fragments meet, a constant is per site, and is to be multiplied by both coverages. The adsorbate's atoms vibrate harmonically on a rigid slab, with imaginary modes and those under 50 cm⁻¹ raised to that, which understates the entropy of what is loosely bound.", "°C": [200, 300, 400], "forward": {"rev-vdW-DF2_zero_point_change_to_the_top_eV": -0.03, "rev-vdW-DF2_prefactor_over_the_top_at_300_°C_per_s": "6.4e+12", "log10_rate_constant_per_s": {"rev-vdW-DF2": [-2.0, 0.6, 2.5], "r²SCAN+rVV10": [-3.1, -0.3, 1.7], "optB88-vdW": [-1.5, 1.1, 2.8], "RPBE": [0.1, 2.3, 3.9], "range": [3.2, 2.6, 2.2], "range_without_RPBE": [1.6, 1.4, 1.1]}}, "backward": {"rev-vdW-DF2_zero_point_change_to_the_top_eV": -0.11, "rev-vdW-DF2_prefactor_over_the_top_at_300_°C_per_s": "1.3e+13", "log10_rate_constant_per_s": {"rev-vdW-DF2": [4.5, 6.1, 7.2], "r²SCAN+rVV10": [4.5, 6.1, 7.2], "optB88-vdW": [4.0, 5.6, 6.8], "RPBE": [4.0, 5.6, 6.8], "range": [0.5, 0.5, 0.4], "range_without_RPBE": [0.5, 0.5, 0.4]}}}, "in_rev-vdW-DF2": {"apart": {"Ta(N(CH3)2)4N*": "Ta to 1 N and 2 Ta; N to 1 Ta (×2); N to 2 Ta", "Ta(N(CH3)2)4*": "Ta to 1 N and 4 Ta; N to 1 Ta (×2)", "N*": "N to 3 Ta"}, "along_the_path": {"before": {"eV_against_the_top_on_the_structures_mesh": -1.42, "parting_Ta1–N38_Å": 2.0, "bonded": "Ta to 1 N and 2 Ta; N to 1 Ta (×2); N to 2 Ta"}, "top": {"eV_against_the_top_on_the_structures_mesh": 0.0, "parting_Ta1–N38_Å": 3.51, "bonded": "Ta to 1 N and 2 Ta; C to 1 Ta; H to 1 Ta; N to 1 Ta (×2); N to 3 Ta"}, "after": {"eV_against_the_top_on_the_structures_mesh": -0.01, "parting_Ta1–N38_Å": 3.72, "bonded": "Ta to 1 N and 2 Ta; C to 1 Ta; H to 1 Ta; N to 1 Ta (×2); N to 3 Ta"}}, "at_the_top": {"bonds_to_the_slab_Å": {"Ta1–N(s)": [1.99], "Ta1–Ta(s)": [3.17, 3.36], "C2–Ta(s)": [2.75], "H5–Ta(s)": [2.18], "N6–Ta(s)": [2.39], "N24–Ta(s)": [2.33], "N38–Ta(s)": [2.0, 2.09, 2.41]}, "own_bonds_Å": {"C2–H5": 1.16, "Ta1–N6": 2.22, "C2–N6": 1.47, "N6–C7": 1.47, "Ta1–N15": 1.97, "C11–N15": 1.46, "N15–C16": 1.46, "Ta1–N24": 2.21, "C20–N24": 1.48, "N24–C25": 1.48, "Ta1–N33": 1.99, "C29–N33": 1.46, "N33–C34": 1.47}, "bader_charge_e": -1.08, "bader_charges_e": {"Ta1": 2.44, "C2": 0.2, "N6": -1.17, "C7": 0.28, "C11": 0.33, "N15": -1.15, "C16": 0.31, "C20": 0.28, "N24": -1.17, "C25": 0.3, "C29": 0.3, "N33": -1.12, "C34": 0.31, "N38": -1.42}, "work_function_eV": {"clean": 4.27, "with_it": 3.09}, "d_band_centre_of_the_bonded_atoms_when_clean_eV": 0.92, "largest_move_of_a_slab_atom_Å": 0.28, "wavenumbers_cm-1": "32 53 65 78 88 95 103 109 128 133 153 174 178 179 191 203 217 222 225 237 242 247 259 267 282 288 299 306 316 330 338 358 379 396 406 421 469 496 510 541 550 601 897 900 920 939 1010 1025 1036 1037 1043 1054 1059 1065 1093 1095 1106 1110 1112 1117 1121 1124 1198 1213 1234 1236 1309 1369 1377 1383 1386 1391 1394 1404 1408 1411 1416 1420 1427 1433 1436 1438 1445 1448 1453 1459 1462 1466 1471 1523 2275 2850 2872 2875 2877 2880 2883 2888 2890 2898 2916 2926 2927 2933 2934 2941 2945 2949 2961 2995 3000 3007 3025 3076", "structure_Å": "Ta1 0.00 0.00 2.10; C2 1.51 2.60 1.75; H3 1.64 2.90 2.80; H4 0.48 2.86 1.45; H5 2.31 3.21 1.17; N6 1.79 1.17 1.52; C7 3.11 0.86 2.08; H8 3.38 -0.19 1.86; H9 3.13 0.98 3.18; H10 3.88 1.54 1.68; C11 -1.48 0.90 4.61; H12 -1.12 -0.09 4.94; H13 -1.08 1.66 5.30; H14 -2.58 0.90 4.71; N15 -1.10 1.18 3.23; C16 -1.81 2.36 2.73; H17 -1.51 3.26 3.30; H18 -2.90 2.23 2.82; H19 -1.60 2.53 1.66; C20 -2.86 -1.10 2.06; H21 -3.06 -0.98 3.15; H22 -3.61 -1.83 1.69; H23 -3.03 -0.14 1.56; N24 -1.49 -1.60 1.82; C25 -1.37 -2.86 2.59; H26 -0.39 -3.32 2.42; H27 -1.52 -2.66 3.67; H28 -2.15 -3.57 2.26; C29 1.94 -2.37 3.04; H30 1.74 -2.81 2.05; H31 3.03 -2.16 3.13; H32 1.69 -3.11 3.83; N33 1.17 -1.15 3.23; C34 1.44 -0.59 4.55; H35 1.05 0.43 4.67; H36 1.00 -1.22 5.35; H37 2.53 -0.54 4.72; N38 0.52 -3.00 0.35; Ta(s) 1.58 0.66 -0.80; Ta(s) -0.84 -1.75 -0.41; N(s) -0.31 0.23 0.15; Ta(s) 1.31 4.08 -0.55; Ta(s) 1.91 -2.61 -1.17; Ta(s) -0.47 -4.88 -0.78"}}, "notes": ["Whatever has over nine atoms other than H is in a wider cell than the rest. Each energy is taken against its own cell's clean slab."], "doubts": ["Some of these results are doubtful; see the notes after them."], "notes_on_the_results": {"doubts": ["On a rigid slab the saddle has no imaginary mode, so its lowest one is left out of the rates."]}, "run_times": ["a search for a fragment's poses with the learned potential PET-MAD (206 atoms): 2,813 s on 16 vCPUs (Intel Xeon).", "a search for a step's saddles with the learned potential PET-MAD (206 atoms): 5,203 s on 16 vCPUs (Intel Xeon).", "rev-vdW-DF2 search for a saddle and its ends in our DFT code, with the learned potential PET-MAD choosing the steps (206 atoms): 5,239 s on 16 vCPUs (AMD EPYC).", "rev-vdW-DF2 relaxation of a slab in our DFT code (168 atoms): 202 s on 16 vCPUs (Intel Xeon).", "a run of our DFT code that needed more memory, 2 runs (168 to 206 atoms): 312 to 394 s each on 16 vCPUs (AMD EPYC).", "rev-vdW-DF2 single point on a slab in our DFT code, with a search for lower electronic states, 2 runs (168 to 206 atoms): 890 to 1,184 s each on 32 vCPUs (AMD EPYC).", "r²SCAN+rVV10 single point on a slab in our DFT code, with a search for lower electronic states, 2 runs (168 to 206 atoms): 588 to 1,000 s each on 16 vCPUs (AMD EPYC, Intel Xeon).", "optB88-vdW single point on a slab in our DFT code, with a search for lower electronic states, 2 runs (168 to 206 atoms): 225 to 496 s each on 16 vCPUs (AMD EPYC, Intel Xeon).", "RPBE single point on a slab in our DFT code, with a search for lower electronic states, 2 runs (168 to 206 atoms): 245 to 431 s each on 16 vCPUs (AMD EPYC, Intel Xeon).", "rev-vdW-DF2 single point on a slab in our DFT code, with a search for lower electronic states (168 atoms): 192 s on 16 vCPUs (AMD EPYC).", "searches for saddles and their ends with a learned potential, and not DFT (206 atoms): 37 s on one shared H100.", "rev-vdW-DF2 force constants of an adsorbate by finite differences in our DFT code, 7 runs (206 atoms): 3,335 to 7,388 s each on 16 vCPUs (AMD EPYC, Intel Xeon)."]}